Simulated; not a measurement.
{"formula": "LaNdCu2O2Te2", "space_group": "P4mm", "property": "Bader charges", "method": {"name": "r²SCAN, with Bader's analysis of the density", "program": "our DFT code", "known_error": "In our tests on ten compounds of lanthanides with 4f in the core, our DFT code's charge on the lanthanide was 0.03 to 0.08 e higher than VASP's, and no other element's differed by more."}, "notes": ["A Bader charge is not an oxidation state: in a salt it's usually smaller, and in an alloy it also counts how the atoms share the space.", "Our own script averages the atoms' charges, and gives any maximum of the density on a bond between two like atoms of a non-metal or metalloid to those atoms.", "The values leave out spin–orbit coupling.", "The remaining notes are on the crystal's structure and ground state.", "Nd is calculated as trivalent, with its 4f electrons held in the core, so their moment and levels are left out. Its PAW file is pslibrary's, regenerated with an added f projector that was set by agreement with VASP.", "r²SCAN puts Cu's and Ag's filled d levels too high, so such a compound's gap is typically 0.6 to 1.1 eV too narrow, and can close.", "With spin–orbit coupling a gap in r²SCAN is usually too narrow, so it needn't be nearer the real one than the gap without.", "The ground state's values with spin–orbit coupling are our DFT code's without it, plus the changes that VASP finds in r²SCAN, since our DFT code can't add it with our PAW files that hold 4f electrons in the core."], "caution": "The crystal's structure or ground state is in some doubt; see the notes after the results.", "structure": {"cell": {"a": 4.145, "c": 9.387}, "sites": [["La", "1a", 0, 0, 0], ["Nd", "1b", 0.5, 0.5, 0.2491], ["Cu", "2c", 0.5, 0, 0.6233], ["O", "2c", 0.5, 0, 0.1269], ["Te", "1a", 0, 0, 0.4468], ["Te", "1b", 0.5, 0.5, 0.7979]], "relaxed_in": "r²SCAN", "starting_structure": "a calculated one from the Open Quantum Materials Database"}, "values": {"mean_charges_e": {"La": 2.01, "Nd": 2.08, "Cu": 0.23, "O": -1.38, "Te": -0.9}, "mean_basin_volumes_Å3": {"La": 19.9, "Nd": 18.3, "Cu": 14.7, "O": 13.5, "Te": 33.3}}, "ground_state": {"method": "r²SCAN", "program": "our DFT code", "energy_above_hull_meV_per_atom": 17, "magnetic_order_without_4f_moments": "none"}, "notes_on_the_results": {"notes": ["The remaining notes are on the crystal's structure and ground state.", "The ground state's band edges weren't searched for again with spin–orbit coupling, so its gap with that may be too wide."]}, "run_times": {"this_property": ["Our DFT code, r²SCAN single point with Bader charges (8 atoms, 256 k-points): 34 s on 4 vCPUs (Intel Xeon)."]}}